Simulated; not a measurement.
{"formula": "SrCaCr2O8", "space_group": "I-4m2", "property": "Seebeck coefficient against doping and temperature", "of": {"carriers": "holes"}, "method": {"name": "Boltzmann equation at a constant relaxation time, on r²SCAN's bands with spin–orbit coupling", "program": "The DFT code and BoltzTraP2 26.3.1", "known_error": "In our only tests with gaps over 1 eV in r²SCAN, on three oxides and TiCoSb, whose gaps reach 2.2 eV, it fell short of all 14 measured coefficients, typically by a third."}, "notes": ["BoltzTraP2 interpolated the bands from 77 k-points that symmetry leaves distinct, and misses further points near the edges by about 1 meV.", "Each mass is that of one parabolic band with as many holes and the same conductivity or Seebeck coefficient.", "The values without an axis are for grains of all orientations side by side.", "While one sign of carrier conducts, the coefficient depends on how the relaxation time changes with energy, and not on its length. The second set of values has scattering in proportion to the density of states, which in doped crystals missed measurements by more, nearly always falling short, and sometimes had the wrong sign.", "Doping only moves the Fermi level in the static crystal's bands, which is crude at 10²¹ per cm³. Phonon drag and polarons are left out, and whether the crystal can be so doped or so heated isn't calculated.", "The remaining notes are on the crystal's structure and ground state.", "In a chromate or an alkali metal's vanadate, the gap in r²SCAN can be too wide, as four were by 15 to 23% in our tests."], "caution": "Some of these results are doubtful; see the notes after them.", "values": {"net_doping_per_cm3": [1e+18, 1e+19, 1e+20, 1e+21], "seebeck_coefficient_microvolt_per_K": {"300 K": [754, 556, 360, 186], "600 K": [858, 660, 462, 268], "900 K": [892, 694, 496, 298]}, "seebeck_coefficient_with_scattering_by_density_of_states_microvolt_per_K": {"300 K": [676, 478, 283, 110], "600 K": [788, 590, 393, 207], "900 K": [848, 650, 452, 259]}, "seebeck_coefficient_by_axis_microvolt_per_K": {"a": {"300 K": [745, 547, 351, 177], "600 K": [850, 652, 454, 261], "900 K": [886, 688, 490, 292]}, "c": {"300 K": [796, 598, 401, 220], "600 K": [884, 686, 488, 290], "900 K": [909, 711, 513, 313]}}, "conductivity_over_relaxation_time_1e18_per_ohm_m_s": {"300 K": [0.0053, 0.053, 0.53, 5.2], "600 K": [0.005, 0.05, 0.49, 4.9], "900 K": [0.0044, 0.044, 0.44, 4.4]}, "conductivity_over_relaxation_time_by_axis_1e18_per_ohm_m_s": {"a": {"300 K": [0.0065, 0.065, 0.65, 6.2], "600 K": [0.0057, 0.057, 0.57, 5.5], "900 K": [0.0049, 0.049, 0.49, 4.8]}, "c": {"300 K": [0.0028, 0.028, 0.28, 3.2], "600 K": [0.0035, 0.035, 0.35, 3.6], "900 K": [0.0035, 0.035, 0.35, 3.5]}}, "fermi_level_below_the_valence_band_top_eV": {"300 K": [-0.16, -0.1, -0.04, 0.04], "600 K": [-0.38, -0.26, -0.14, -0.01], "900 K": [-0.62, -0.44, -0.27, -0.08]}, "conductivity_mass_in_electron_masses": {"300 K": [5.3, 5.3, 5.4, 5.4], "600 K": [5.7, 5.7, 5.7, 5.8], "900 K": [6.4, 6.4, 6.4, 6.4]}, "seebeck_mass_in_electron_masses": {"300 K": [7.5, 7.5, 7.6, 8.5], "600 K": [8.4, 8.4, 8.4, 8.5], "900 K": [7.3, 7.3, 7.3, 7.2]}, "highest_power_factor_over_relaxation_time_1e10_W_per_m_K2_s": {"300 K": 18, "600 K": 35, "900 K": 39}, "doping_at_that_power_factor_per_cm3": {"300 K": 1e+21, "600 K": 1e+21, "900 K": 1e+21}, "seebeck_coefficient_at_that_power_factor_microvolt_per_K": {"300 K": 186, "600 K": 268, "900 K": 298}, "gap_of_these_bands_eV": 2.68}, "structure": {"cell": {"a": 7.393, "c": 6.391}, "sites": [["Sr", "2a", 0, 0, 0], ["Ca", "2c", 0, 0.5, 0.25], ["Cr", "2b", 0, 0, 0.5], ["Cr", "2d", 0, 0.5, 0.75], ["O", "8i", 0.1786, 0, 0.653], ["O", "8i", 0.3262, 0, 0.0911]], "relaxed_in": "r²SCAN", "starting_structure": "a calculated one from the Alexandria database"}, "ground_state": {"method": "r²SCAN", "program": "dft", "energy_above_hull_meV_per_atom": 16, "magnetic_order": "none"}, "notes_on_the_results": {"notes": ["The holes are so heavy that they may hop rather than move in bands, which the calculation assumes.", "The bands have a gap of 2.68 eV, against a gap of 2.68 eV without spin–orbit coupling.", "Within 0.3 eV of their top, the valence bands have maxima at Γ (one valley), at a point near k = (0, 0, 0.38) (2 valleys, shared by 2 bands, 0.09 eV lower) and at a point near k = (0.5, 0.5, 0.31) (4 valleys, in one spin–orbit branch, 0.28 eV lower). Here k is in the reciprocal axes of the conventional cell. Valleys with a barrier of under 15 meV between them count as one. Where the coupling parts the spins, a valley that is named for a point may lie beside it.", "The highest power factor is sought among the dopings of 10¹⁷ to 10²¹ per cm³ that give the coefficient the carriers' own sign, and leave the Fermi level within 0.5 eV of the gap. At 300, 600 and 900 K it is still rising at one of those limits."]}, "run_times": {"this_property": ["r²SCAN+SOC single point with band energies, 2 runs (12 atoms, 45 k-points): 13 s (bands at 30 k-points) and 20 s (bands at 71 k-points) on 16 vCPUs (AMD EPYC).", "BoltzTraP2, band interpolation and Boltzmann transport (12 atoms, 24 bands, 77 irreducible k-points): 11 s on 4 vCPUs (Intel Xeon).", "BoltzTraP2, band interpolation and search for valleys (12 atoms, 24 bands, 77 irreducible k-points): 3 s on 4 vCPUs (AMD EPYC).", "Together these used 9.7 vCPU-minutes."]}}